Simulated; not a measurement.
{"material": "amorphous Sb₃₇S₃₅Se₂₈", "family": "infrared chalcogenide glasses", "design": {"base": "Se", "second": "S", "second_percent": 35, "third": "Sb", "third_percent": 37, "fourth": null, "fourth_percent": 0}, "nominal_atomic_percent": {"S": 35.0, "Sb": 37.0, "Se": 28.0}, "method": "One cell of this glass. A learned potential (a NEP) made a melt of about 100 atoms at 1400 K. The DFT code then cooled it on r²SCAN+rVV10's own forces, from 1200 to 300 K at 14 K/ps under 0.3 GPa, at Γ, with large-core PAW datasets, a cutoff of 300 eV, a smearing of 0.15 eV, steps of 7 fs and a loose convergence of the electrons. It then relaxed the atoms and the volume at 0 K, with its usual datasets. One cell's values scatter about the glass's. The load was chosen to bring six trial glasses near their measured densities when a learned potential cooled them. So fast a quench leaves more disorder than a real glass has, and the composition may really crystallise or unmix. The DFT code calculated the cells in r²SCAN+rVV10 at Γ, without spin. A cell counts as relaxed if no force is over 0.15 eV/Å. A learned potential proposes how the ions follow a strain or a field, and directions in which it slides are pinned. That can leave one cell's modulus a fifth too high. The moduli are Voigt's averages, an upper bound. Neighbours are counted within 0.4 Å of the sum of their covalent radii but not across four-membered rings, and their means are over the atoms. The mean bond length averages each kind of bond's median. The formation energy is from the elements' crystals, in the same build and at the same cutoff but on their own k-meshes, with no correction. The electrons' responses are plain r²SCAN's. ε∞ and the Born charges are by perturbation theory, on a shifted 2×2×2 mesh. The spectrum is the DFT code's, of independent electrons on a 2×2×2 mesh, with the empty bands raised by HSE06's shift. Tauc's line is fitted where α is 100,000 to 400,000 per cm. The index is at 1550 nm, from that spectrum alone. The index leaves out the defects' absorption, below the Tauc gap or under 0.25 eV in r²SCAN. From that cut up to the foot of the range of Tauc's fit, or to 0.2 eV above the cut if that is higher, ε₂ is capped by a curve of Tauc's form, (1 − cut/E)², which is scaled to meet the spectrum there, so that ε₂ falls to zero with no step. That shape is a choice. The cut, and the share of ε₂ that the cap keeps, are the whole glass's. A nearly gapless cell's index can be a fifth from the others'. In plain r²SCAN this cell's gap is 1.45 eV at Γ, but 1.35 eV on the spectrum's mesh, so a gap at Γ overstates its band gap.", "check_against_measurements": "None of these values has been checked against measurements.", "atoms_in_the_cell": {"S": 36, "Sb": 38, "Se": 29}, "density_g_per_cm3": 4.415, "youngs_modulus_gpa": null, "mean_coordination": 2.466, "mean_bond_length_angstrom": 2.537, "formation_energy_ev_per_atom": -0.189, "static_dielectric_constant": 19.586, "refractive_index": 2.869, "tauc_gap_ev": 1.736, "bulk_modulus_gpa": null, "shear_modulus_gpa": null, "electronic_dielectric_constant": 8.449, "hse06_gap_between_levels_at_gamma_ev": 1.847, "failures": [], "structure_relaxed_by_dft": {"cubic_cell_side_angstrom": 14.48, "positions_angstrom": {"S": [[12.22, 14.474, 2.945], [11.751, 13.305, 9.179], [6.408, 5.573, 2.379], [5.045, 12.962, 5.418], [3.357, 3.822, 1.565], [8.094, 8.451, 2.809], [3.692, 1.184, 7.959], [8.212, 8.593, 9.273], [14.358, 14.419, 6.917], [4.899, 1.976, 4.486], [10.193, 2.132, 4.82], [13.848, 10.88, 7.527], [13.527, 5.447, 10.638], [2.461, 7.247, 9.561], [3.858, 7.077, 6.294], [4.327, 2.18, 11.851], [8.56, 10.798, 0.065], [11.63, 9.808, 5.035], [2.256, 0.819, 9.391], [9.629, 5.503, 10.544], [5.193, 13.836, 14.088], [6.786, 14.384, 11.01], [9.077, 11.648, 10.813], [14.229, 3.533, 7.944], [1.046, 5.108, 13.89], [13.447, 1.396, 10.498], [1.724, 14.106, 12.915], [2.629, 12.289, 7.564], [11.73, 11.857, 0.604], [7.206, 8.388, 5.978], [8.95, 12.868, 5.06], [8.526, 5.198, 6.945], [2.686, 10.148, 4.356], [9.807, 5.077, 3.208], [5.028, 9.717, 8.473], [0.53, 8.259, 12.419]], "Sb": [[10.869, 10.964, 9.244], [5.019, 5.208, 0.324], [12.789, 9.691, 14.462], [2.773, 9.055, 7.785], [1.547, 1.612, 14.379], [10.552, 4.804, 8.284], [13.696, 13.189, 1.474], [3.91, 4.175, 3.919], [3.826, 12.001, 0.639], [0.947, 5.915, 5.641], [14.327, 8.814, 10.135], [6.16, 13.209, 7.6], [6.546, 2.32, 10.61], [0.438, 9.486, 3.661], [0.912, 3.85, 10.133], [12.818, 1.521, 8.119], [6.515, 9.429, 0.526], [3.611, 7.811, 12.416], [12.953, 8.136, 6.288], [7.252, 9.068, 11.416], [2.918, 14.156, 6.043], [3.99, 8.064, 4.047], [9.732, 10.284, 2.174], [11.514, 2.434, 1.026], [9.292, 7.193, 5.668], [10.317, 3.125, 11.718], [8.61, 6.369, 1.481], [12.562, 12.03, 5.79], [8.17, 3.378, 4.03], [6.233, 7.588, 8.091], [13.559, 6.279, 12.952], [9.049, 14.015, 10.069], [12.561, 13.82, 11.55], [13.981, 1.624, 3.769], [9.589, 0.377, 6.43], [0.559, 12.764, 8.763], [3.693, 14.354, 11.39], [4.961, 0.112, 2.876]], "Se": [[12.917, 6.039, 4.745], [11.056, 4.505, 14.077], [10.783, 7.348, 11.183], [7.153, 1.041, 7.034], [0.066, 12.107, 4.059], [5.527, 10.958, 2.347], [4.937, 10.714, 13.161], [3.804, 7.497, 0.567], [12.414, 10.316, 11.218], [11.381, 8.299, 1.687], [13.477, 3.616, 2.217], [5.977, 6.774, 11.785], [1.844, 10.44, 10.154], [9.445, 8.393, 12.786], [4.525, 1.311, 0.513], [10.218, 0.227, 12.364], [1.702, 3.474, 5.103], [0.694, 9.797, 1.088], [13.301, 0.929, 14.054], [7.901, 3.107, 12.7], [8.334, 11.836, 6.915], [1.518, 0.598, 2.378], [1.844, 6.73, 3.286], [2.687, 5.224, 12.417], [9.467, 2.5, 9.128], [7.921, 2.219, 1.696], [7.563, 0.09, 2.576], [2.655, 5.233, 8.657], [10.878, 7.727, 7.8]]}}, "notes_on_the_results": {"why_null": "Values of youngs_modulus_gpa, bulk_modulus_gpa and shear_modulus_gpa that aren't known to be sound are left out."}, "run_times": ["melt and quench on a learned NEP in LAMMPS, and an anneal on PET-MAD-S 1.6, of which only 4 hot melts are used here, 6 runs (97 to 103 atoms): 1,024 to 1,798 s each on 4 vCPUs (AMD EPYC).", "r²SCAN+rVV10 dynamics in the DFT code, for one of a quench's four stages, 16 runs (97 to 103 atoms): 230 to 392 s each on one H100.", "r²SCAN+rVV10 relaxation, 4 runs (97 to 103 atoms): 136 to 338 s each on 8 vCPUs (AMD EPYC, Intel Xeon).", "r²SCAN optical spectrum and HSE06 levels in the DFT code, 4 runs (97 to 103 atoms): 105 to 320 s each on 16 vCPUs (AMD EPYC, Intel Xeon).", "r²SCAN+rVV10 elastic constants in the DFT code, with the ions' moves proposed by the learned potential PET-MAD-S 1.6, 4 runs (97 to 103 atoms): 185 to 321 s each on 16 vCPUs (AMD EPYC, Intel Xeon).", "r²SCAN response to a field in the DFT code, 4 runs (97 to 103 atoms): 20 to 23 s each on one H100.", "r²SCAN+rVV10 force constants in the DFT code, along moves proposed by the learned potential PET-MAD-S 1.6, 4 runs (97 to 103 atoms): 155 to 244 s each on 16 vCPUs (AMD EPYC, Intel Xeon)."]}